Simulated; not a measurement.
{"formula": "Sc4ZrAg", "space_group": "P4/mmm", "property": "magnetic ground state among collinear orders", "method": {"name": "r²SCAN", "program": "dft", "known_error": "On metals with no moment on V to Ni or in an f shell in our tests, it told rightly whether a magnet has a net moment or is an antiferromagnet in 4 of 7, gave moments to 7 of 18 that have no magnetic order, and made weak magnets' moments several times too large. Its competing phases and elements may have used any of our builds. Put on one zero, their energies agreed within 0.13 meV per atom in nine of ten, but about one magnetic run in fifty ended in another state."}, "notes": ["The moments are spins alone, and a site's is that within a sphere whose radius is about 0.4 of its atom's shortest bond.", "A label such as Sc1 counts that element's sites, in the structure's order.", "r²SCAN can give a metal moments that are too large, or that the real one lacks, and can choose the wrong order."], "caution": "Some of these results are doubtful; see the notes after them.", "values": {"magnetic_order": "antiferromagnetic", "kind_of_order_is_decided_in_this_method": false, "net_moment_μB_per_formula_unit": 0.0, "site_moments_μB": {"Sc1": [0.43, -0.43], "Sc2": [0.44, -0.44]}, "list_of_orders": [{"order": "the ground state's order (spins opposed in none of the Sc1–Sc2 pairs at 3.27 Å, none of the Sc1–Sc1 pairs at 3.56 Å and all of the Sc2–Sc2 pairs at 4.32 Å)", "energy_meV_per_magnetic_atom": -2.0}, {"order": "parallel spins", "energy_meV_per_magnetic_atom": 0}, {"order": "spins opposed in none of the Sc1–Sc2 pairs at 3.27 Å, all of the Sc1–Sc1 pairs at 3.56 Å and all of the Sc2–Sc2 pairs at 4.32 Å (0.3 μB on Sc)", "energy_meV_per_magnetic_atom": 17.8}]}, "structure": {"cell": {"a": 3.331, "c": 12.425}, "sites": [["Sc", "2g", 0, 0, 0.3566], ["Sc", "2h", 0.5, 0.5, 0.1739], ["Zr", "1a", 0, 0, 0], ["Ag", "1d", 0.5, 0.5, 0.5]], "relaxed_in": "r²SCAN", "starting_structure": "a calculated one from the Alexandria database"}, "ground_state": {"method": "r²SCAN", "program": "dft", "energy_above_hull_meV_per_atom": 59}, "notes_on_the_results": {"notes": ["By their coarse meshes of k-points, the list's energies can be several meV off.", "The magnetic order is undecided, since the lowest states are too close to rank with confidence. One of them has a net moment of 2.6 μB per formula unit, and the values are for another. Spins are parallel out to 3.56 Å, and opposed in all of the Sc2–Sc2 pairs at 4.32 Å and in none of the Sc1–Sc1 pairs at 4.71 Å.", "This is the lowest state found from 19 collinear starts. The list's distances and energies, per Sc, are from rougher runs with fewer k-points, on the structure relaxed from parallel spins. With the full k-points, and relaxed only where that promised a gain, this state lies 2.5 meV per Sc below parallel spins. Relaxing this order promised next to no gain, so its structure is the one to which the parallel start relaxed. The list leaves out further states, from +18.8 up."]}}